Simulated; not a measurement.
{"formula": "SrRh5P3", "space_group": "Cmcm", "property": "relaxed structure and formation energy", "method": {"name": "r²SCAN", "program": "dft", "known_error": "On compounds other than oxides and halides in our tests, it missed measured formation enthalpies by 0.06 eV per atom and volumes by 1.6% on average. Its competing phases and elements may have used any of our builds. Put on one zero, their energies agreed within 0.13 meV per atom in nine of ten, but about one magnetic run in fifty ended in another state."}, "notes": ["A learned potential took the relaxation's first steps, and DFT finished it. No distortion of lower symmetry was looked for, except any that an order of spins or orbitals brings, so the crystal may be unstable against one.", "The hull is built from a list of measured and predicted phases of these elements, in the same method. Most of those were relaxed by a learned potential and then loosely by DFT, which in a few left the potential's cell as it was.", "In our tests the cohesive energies of 22 transition metals missed by 0.4 eV per atom on average, and a compound carries its elements' errors in proportion.", "The states at the Fermi level are averaged over about 0.1 eV.", "A label such as Rh1 counts that element's sites, in the structure's order.", "The formation energy is relative to fcc Sr (ferromagnetic in r²SCAN, unlike the real metal; the moments lower that metal by about 8 meV per Sr atom), fcc Rh and black P (measured enthalpies usually start from red P or else from white P, which lies higher).", "Our list of phases has no other structure of this formula, so none was compared."], "structure": {"cell": {"a": 3.891, "b": 12.095, "c": 12.194}, "sites": [["Sr", "4c", 0, 0.1549, 0.25], ["Rh", "4a", 0, 0, 0], ["Rh", "8f", 0, 0.2078, 0.5729], ["Rh", "8f", 0, 0.4388, 0.14], ["P", "4c", 0, 0.888, 0.25], ["P", "8f", 0, 0.388, 0.5423]], "relaxed_in": "r²SCAN", "before_relaxation": {"source": "a calculated one from the Alexandria database", "space_group": "Cmcm", "cell": {"a": 3.924, "b": 12.187, "c": 12.285}, "sites": [["Sr", "4c", 0, 0.1545, 0.25], ["Rh", "4a", 0, 0, 0], ["Rh", "8f", 0, 0.2082, 0.5732], ["Rh", "8f", 0, 0.4385, 0.1403], ["P", "4c", 0, 0.8884, 0.25], ["P", "8f", 0, 0.3883, 0.5423]]}}, "values": {"formation_energy_eV_per_atom": -0.869, "energy_above_hull_meV_per_atom": 78, "cohesive_energy_eV_per_atom": 5.22, "band_gap_eV": 0.0, "states_at_fermi_level_per_eV_per_atom": 0.32, "unenhanced_sommerfeld_coefficient_mJ_per_K2_per_mol_of_atoms": 0.75, "density_g_per_cm3": 8.05, "volume_Å3_per_atom": 15.94, "magnetic_order": "none", "dimensions_of_bonding": 3, "is_polar": false, "nearest_neighbours_Å": {"Rh–P": 2.21, "Sr–P": 3.23}, "neighbours": {"Sr": "7 P (1 at 3.23, 4 at 3.24 and 2 at 3.42 Å) and 4 Rh at 3.35 Å", "Rh1": "4 P at 2.43 Å and 6 Rh (2 at 2.67 and 4 at 2.69 Å)", "Rh2": "4 P (1 at 2.21, 1 at 2.45 and 2 at 2.66 Å) and 5 Rh (1 at 2.67, 2 at 2.76 and 2 at 2.83 Å) [RhP₄ tetrahedron, uneven bonds, angles 94 to 128°]", "Rh3": "4 P (1 at 2.31, 1 at 2.41 and 2 at 2.44 Å) and 5 Rh (1 at 2.68, 2 at 2.69 and 2 at 2.76 Å)", "P1": "6 Rh (4 at 2.44 and 2 at 2.45 Å) and 3 Sr (1 at 3.23 and 2 at 3.42 Å)", "P2": "7 Rh at 2.21 to 2.66 Å and 2 Sr at 3.24 Å"}, "shortest_distances_of_other_pairs_Å": {"Sr–Sr": 3.89}, "lowest_mixture_of_other_formulas": [{"formula": "Rh2P", "space_group": "Fm-3m", "share_of_atoms": 0.667, "formation_energy_eV_per_atom": -0.844, "structure_is_from": "the Materials Project"}, {"formula": "SrRhP", "space_group": "P2_13", "share_of_atoms": 0.333, "formation_energy_eV_per_atom": -1.155, "structure_is_by_analogy": true}], "energy_above_that_mixture_meV_per_atom": 78}, "notes_on_the_results": {"notes": ["Through its 7 P, Sr shares faces with 2 Sr, edges with 14 Rh, and corners with 4 Sr and 18 Rh. Through its 4 P, Rh1 shares edges with 2 Sr and 8 Rh, and corners with 4 Sr and 8 Rh (Rh–P–Rh 126 to 136°). Through its 4 P, Rh2 shares edges with 3 Sr and 5 Rh, and corners with 3 Sr and 13 Rh (Rh–P–Rh 94 to 141°). Through its 4 P, Rh3 shares edges with 3 Sr and 6 Rh, and corners with 4 Sr and 10 Rh (Rh–P–Rh 106 to 151°).", "No lower state came from starting with parallel spins."]}, "run_times": {"relaxation_and_ground_state": ["The learned potential PET-MAD, first guess at the structure, which DFT may not use (18 atoms): 12 s on 4 vCPUs (Intel Xeon).", "r²SCAN single point, 2 runs (18 atoms): 24 s (108 k-points, light settings) and 27 s (40 k-points, spin-polarised) on 4 vCPUs (Intel Xeon).", "r²SCAN single point, 3 runs (18 atoms): from 13 s (108 k-points, spin-polarised, light settings) to 23 s (324 k-points) on 16 vCPUs (Intel Xeon), summing to 53 s.", "r²SCAN relaxation (18 atoms, 180 k-points, 6 steps): 32 s on 16 vCPUs (Intel Xeon).", "r²SCAN single point with band energies (18 atoms, 180 k-points, bands at 147 k-points): 36 s on 16 vCPUs (Intel Xeon).", "Together these used 36 vCPU-minutes."]}}